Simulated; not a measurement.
{"series": "Core levels after adsorption of CHx on bare Mo(110)", "what_changes": "the number of H", "about": "These values are gathered from the members' own records, and the series may have further members that aren't given here. A pair of members is compared in the methods that have both. The methods disagree on it if two put it in opposite orders, each by more than any stated margin, and it's otherwise too close to tell if one is within that margin. Signs are counted likewise. A percentage is null where the mean size is within the margin. Agreement between methods doesn't show that they're right.", "quantities": [{"quantity": "C 1s binding energy from the Fermi level, in eV", "methods_and_checks": ["Plane-wave PAW DFT in VASP 6.6.1, as the difference of total energies with and without a core hole, corrected on a surface for the hole's periodic images. Each functional takes the same structure, which r²SCAN+rVV10 in our DFT code relaxed, mostly from a learned potential's proposal. Each element's binding energies are tied to one measured line, so the functionals' agreement on their size shows little, and it's their changes between members that test them. The runs have a frozen core, and on our test molecules r²SCAN's 2p shifts of Al, Si, P and S were on average 6 to 7% larger than all-electron PySCF's, by up to 0.6 eV, and some metals' were off by as large a share or more. A small shift whose initial- and final-state parts nearly cancel can be off by a larger one. A member with unlike atoms of an element gives the sort that its note names. Unless the quantity names an element, that atom can be of another element from one member to the next, as the one that binds comes first. Outside metals each face has its own zero, its vacuum level, so a change of binding energy between faces includes that of their potentials, and spectra wouldn't show it as it stands. Members can differ in their site and coverage, and their own records have the known errors."], "members": [{"member": "CH2", "note": "1s of C in CH2, bonded to 2 H, and to 3 Mo of the surface", "r²SCAN": 283.35, "RPBE": 283.46, "PBEsol": 283.59}, {"member": "CH3", "note": "1s of C in CH3, bonded to 3 H, and to 3 Mo of the surface", "r²SCAN": 284.18, "RPBE": 284.25, "PBEsol": 284.3}], "agreement": {"margin": 0.1, "all methods": {"on_each_member's_sign": {"agree": 2, "disagree": 0}, "on_each_pair's_order": {"agree": 1, "disagree": 0}}, "RPBE against r²SCAN": {"on_each_member's_sign": {"agree": 2, "disagree": 0}, "on_each_pair's_order": {"agree": 1, "disagree": 0}, "mean_difference": 0.09, "mean_absolute_difference_as_percent_of_the_mean_size": 0.0, "mean_absolute_difference_in_changes_between_members_as_percent_of_their_mean_size": 4.8}, "PBEsol against r²SCAN": {"on_each_member's_sign": {"agree": 2, "disagree": 0}, "on_each_pair's_order": {"agree": 1, "disagree": 0}, "mean_difference": 0.18, "mean_absolute_difference_as_percent_of_the_mean_size": 0.1, "mean_absolute_difference_in_changes_between_members_as_percent_of_their_mean_size": 14.5}}}, {"quantity": "shift from the substrate's own line, of a surface atom that the species has changed, in eV", "methods_and_checks": ["Plane-wave PAW DFT in VASP 6.6.1, as the difference of total energies with and without a core hole, corrected on a surface for the hole's periodic images. Each functional takes the same structure, which r²SCAN+rVV10 in our DFT code relaxed, mostly from a learned potential's proposal. Each element's binding energies are tied to one measured line, so the functionals' agreement on their size shows little, and it's their changes between members that test them. The runs have a frozen core, and on our test molecules r²SCAN's 2p shifts of Al, Si, P and S were on average 6 to 7% larger than all-electron PySCF's, by up to 0.6 eV, and some metals' were off by as large a share or more. A small shift whose initial- and final-state parts nearly cancel can be off by a larger one. A member with unlike atoms of an element gives the sort that its note names. Unless the quantity names an element, that atom can be of another element from one member to the next, as the one that binds comes first. Outside metals each face has its own zero, its vacuum level, so a change of binding energy between faces includes that of their potentials, and spectra wouldn't show it as it stands. Members can differ in their site and coverage, and their own records have the known errors."], "members": [{"member": "CH2", "note": "3d5/2 of surface Mo bonded to 10 Mo, and to C of the species", "r²SCAN": -0.12, "RPBE": -0.14, "PBEsol": -0.13}, {"member": "CH3", "note": "3d5/2 of surface Mo bonded to 10 Mo, and to C of the species", "r²SCAN": -0.13, "RPBE": -0.15, "PBEsol": -0.15}], "agreement": {"margin": 0.1, "all methods": {"on_each_member's_sign": {"agree": 2, "disagree": 0}, "on_each_pair's_order": {"agree": 0, "disagree": 0, "too_close_to_tell": 1}}, "RPBE against r²SCAN": {"on_each_member's_sign": {"agree": 2, "disagree": 0}, "on_each_pair's_order": {"agree": 0, "disagree": 0, "too_close_to_tell": 1}, "mean_difference": -0.02, "mean_absolute_difference_as_percent_of_the_mean_size": 16.0, "mean_absolute_difference_in_changes_between_members_as_percent_of_their_mean_size": null}, "PBEsol against r²SCAN": {"on_each_member's_sign": {"agree": 2, "disagree": 0}, "on_each_pair's_order": {"agree": 0, "disagree": 0, "too_close_to_tell": 1}, "mean_difference": -0.015, "mean_absolute_difference_as_percent_of_the_mean_size": 12.0, "mean_absolute_difference_in_changes_between_members_as_percent_of_their_mean_size": null}}}]}